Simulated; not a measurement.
{"formula": "PbAlTeO6", "space_group": "P-31c", "property": "relaxed structure and formation energy", "method": {"name": "r²SCAN", "program": "dft", "known_error": "On oxides and halides in our tests, it missed measured formation enthalpies by 0.07 eV per atom and volumes by 1% on average. Its competing phases and elements may have used any of our builds. Put on one zero, their energies agreed within 0.13 meV per atom in nine of ten, but about one magnetic run in fifty ended in another state."}, "notes": ["A learned potential took the relaxation's first steps, and DFT finished it. No distortion of lower symmetry was looked for, except any that an order of spins or orbitals brings, so the crystal may be unstable against one.", "The values with spin–orbit coupling rest on a further run, with no atom moved. All the others leave it out. In our tests on four compounds of Pb, formation energies lay 0.12 eV per atom below measured enthalpies on average without the coupling, and 0.03 below with it.", "The hull is built from a list of measured and predicted phases of these elements, in the same method. Most of those were relaxed by a learned potential and then loosely by DFT, which in a few left the potential's cell as it was.", "Without spin–orbit coupling, which lowers free atoms of Tl, Pb, Bi and Po, the cohesive energy is too high.", "The states at the Fermi level are averaged over about 0.1 eV.", "The formation energy is relative to fcc Pb, fcc Al, trigonal Te and O₂ molecules.", "Our list of phases has no other structure of this formula, so none was compared."], "caution": "Some of these results are doubtful; see the notes after them.", "values": {"formation_energy_eV_per_atom": -1.711, "energy_above_hull_meV_per_atom": 43, "cohesive_energy_eV_per_atom": 4.57, "band_gap_eV": 0.0, "states_at_fermi_level_per_eV_per_atom": 0.24, "unenhanced_sommerfeld_coefficient_mJ_per_K2_per_mol_of_atoms": 0.56, "density_g_per_cm3": 6.83, "volume_Å3_per_atom": 12.36, "magnetic_order": "none", "formation_energy_with_spin_orbit_eV_per_atom": -1.667, "band_gap_with_spin_orbit_eV": 0.0, "states_at_fermi_level_with_spin_orbit_per_eV_per_atom": 0.24, "dimensions_of_bonding": 3, "is_polar": false, "nearest_neighbours_Å": {"Al–O": 1.91, "Te–O": 1.93, "Pb–O": 2.38}, "neighbours": {"Pb": "6 O at 2.38 Å [PbO₆ octahedron]", "Al": "6 O at 1.91 Å [AlO₆ octahedron, angles 80 to 95°]", "Te": "6 O at 1.93 Å [TeO₆ octahedron, angles 79 to 95°]", "O": "1 Al at 1.91 Å, 1 Te at 1.93 Å (Al–O–Te 100°) and 1 Pb at 2.38 Å"}, "shortest_distances_of_other_pairs_Å": {"Pb–Al": 3.84}, "lowest_mixture_of_other_formulas": [{"formula": "Al2TeO6", "space_group": "P4_2/mnm", "share_of_atoms": 0.5, "formation_energy_eV_per_atom": -2.38, "structure_is_by_analogy": true}, {"formula": "Pb2TeO6", "space_group": "P-31c", "share_of_atoms": 0.5, "formation_energy_eV_per_atom": -1.129, "structure_is_by_analogy": true}], "energy_above_that_mixture_meV_per_atom": 43}, "structure": {"cell": {"a": 5.094, "c": 9.899}, "sites": [["Pb", "2b", 0, 0, 0], ["Al", "2c", "1/3", "2/3", 0.25], ["Te", "2d", "2/3", "1/3", 0.25], ["O", "12i", 0.0029, 0.3745, 0.1444]], "relaxed_in": "r²SCAN", "before_relaxation": {"source": "a calculated one from the Alexandria database", "space_group": "P-31c", "cell": {"a": 5.16, "c": 10.029}, "sites": [["Pb", "2b", 0, 0, 0], ["Al", "2c", "1/3", "2/3", 0.25], ["Te", "2d", "2/3", "1/3", 0.25], ["O", "12i", 0.004, 0.3765, 0.1443]]}}, "notes_on_the_results": {"notes": ["Through its 6 O, Pb shares corners with 6 Al and 6 Te. Through its 6 O, Al shares edges with 3 Te, and corners with 6 Pb. Through its 6 O, Te shares edges with 3 Al, and corners with 6 Pb.", "No lower state came from starting with parallel or opposed spins.", "It has no gap, as the valence and conduction bands overlap, by at least 0.45 eV.", "With spin–orbit coupling it has no gap, as the valence and conduction bands overlap by at least 0.45 eV. Without it there is none, as they overlap by at least 0.45 eV. The two overlaps come from different k-points, so a change in them needn't all be the coupling's.", "By the formula's charges, its Te has a partly filled s shell, so in the real crystal those ions may split into two valences and open a gap. In our tests BaBiO₃, SrBiO₃ and BiO₂ were metals with one Bi site, but had gaps in lower forms with two."]}, "run_times": {"relaxation_and_ground_state": ["The learned potential PET-MAD, first guess at the structure, which DFT may not use (18 atoms): 14 s on 4 vCPUs (AMD EPYC).", "r²SCAN single point, 5 runs (18 atoms): from 8 s (48 k-points, spin-polarised) to 16 s (108 k-points, spin-polarised, light settings) on 4 vCPUs (Intel Xeon), summing to 56 s.", "r²SCAN single point, 5 runs: from 7 s (18 atoms, 500 k-points) to 21 s (36 atoms, 48 k-points, spin-polarised, light settings) on 16 vCPUs, summing to 61 s.", "r²SCAN relaxation, 2 runs (18 atoms): 7 s (108 k-points, 5 steps) and 8 s (256 k-points, 2 steps) on 16 vCPUs (Intel Xeon).", "r²SCAN single point with band energies, 4 runs (18 atoms, 256 k-points): from 13 s (bands at 87 k-points) to 18 s (bands at 144 k-points) on 16 vCPUs, summing to 59 s.", "r²SCAN single point with density of states (18 atoms, 108 k-points, 864-point k-mesh for the density of states): 11 s on 16 vCPUs (Intel Xeon).", "r²SCAN+SOC single point with density of states (18 atoms, 108 k-points, 864-point k-mesh for the density of states): 2.9 min on 16 vCPUs (Intel Xeon).", "r²SCAN+SOC single point with band energies (18 atoms, 108 k-points, bands at 10 k-points): 20 s on 16 vCPUs (Intel Xeon).", "Together these used 95 vCPU-minutes."]}}